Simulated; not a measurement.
{"formula": "Cs3Sb", "space_group": "Fm-3m", "property": "surface energy and band edges", "of": {"face": "(1 0 0)", "termination": "half a plane of Cs, with CsSb at 2.27 Å beneath it as cut"}, "method": {"name": "r²SCAN+rVV10 on a slab, with HSE06 for the band edges that are marked so", "program": "dft", "known_error": "In our tests on ten faces, ionisation energies were on average 0.4 eV off in HSE06 and 0.8 in r²SCAN, and up to 1.1 and 1.7 too low (MgO), and seven faces' affinities 0.3 and 0.4 eV off on average, and up to 0.9 and 1.2; the surface energy is untested."}, "notes": ["The band edges given are the crystal's own.", "The surface stress is rough: in our test on one face of a metal, it went from 0.8 to 1.9 N/m with the mesh and the thickness.", "The cut leaves half of one plane on each side, and a face that ends in a whole plane can have very different values.", "The cut breaks 9.7 Cs–Sb (3.93 Å) bonds per nm², besides 19.4 Cs–Cs (3.93 to 4.54 Å) and 4.8 Cs–Sb (4.54 Å) contacts, for the two new faces together.", "The slab is bare and stoichiometric. A learned potential (PET-OMat) chose its cut and starting positions, from which r²SCAN+rVV10 relaxed it, with its middle held. A reconstruction may have been missed.", "The remaining notes are on the crystal's structure and ground state.", "The gap in r²SCAN+rVV10 is typically 20 to 30% too narrow, by our tests.", "With spin–orbit coupling a gap in r²SCAN+rVV10 is usually too narrow, so it needn't be nearer the real one than the gap without."], "caution": "Some of these results are doubtful; see the notes after them.", "structure": {"cell": {"a": 9.084}, "sites": [["Cs", "4a", 0, 0, 0], ["Cs", "8c", 0.25, 0.25, 0.25], ["Sb", "4b", 0.5, 0.5, 0.5]], "relaxed_in": "r²SCAN+rVV10", "starting_structure": "a calculated one from the Materials Project", "slab": {"atoms": 40, "thickness_A": 22.7, "surface_cell": {"a": 9.08, "b": 9.08, "gamma": 90.0}}}, "values": {"surface_energy_J_per_m2": 0.34, "ionisation_energy_eV": 1.6, "electron_affinity_eV": 0.26, "ionisation_energy_hse06_eV": 1.52, "electron_affinity_hse06_eV": 0.02, "work_function_eV": 1.58, "gap_at_face_eV": 0.0, "tensile_surface_stress_averaged_over_directions_N_per_m": 0.3, "outer_atoms_move_out_from_slab_middle_A": {"Cs": -0.06}}, "measured": ["Measured on Cs3Sb (DO3, Fm-3m): electron affinity 0.45 eV (film, approximate, p-type photocathode layer with excess Sb, optical absorption and photoemission).", "Measured on Cs3Sb (phase not stated): ionisation energy 2 eV (sum of gap and electron affinity).", "Measured on Cs3Sb (phase not stated): ionisation energy 2.05 eV (intrinsic photoelectric threshold).", "Measured on Cs3Sb (Fm-3m): work function 1.5 eV (film, doped, photoelectron energy spectra in PEEM).", "Measured on Cs3Sb (Fm-3m): work function 1.7 eV (film)."], "ground_state": {"method": "r²SCAN+rVV10", "program": "dft", "energy_above_hull_meV_per_atom": 5, "magnetic_order": "none"}, "notes_on_the_results": {"notes": ["Those differ slightly, which adds to the error of any difference between the runs, and can by itself fail a check.", "The ionisation energy lies outside the usual range, so it may be wrong.", "Relaxing moves Cs atoms by up to 1.5 Å, so the values are of a face that has rearranged, and may no longer end as it was cut.", "The face has states of its own at the Fermi level. Moments or a larger reconstruction could open a gap and lower the energy.", "HSE06 was run on a mesh that is coarse for a slab with no gap, so its band edges are less sure.", "The values leave out spin–orbit coupling, which takes the crystal's gap from 1.33 to 1.23 eV, and can move both band edges.", "The remaining notes are on the crystal's structure and ground state.", "The crystal lies 5 meV per atom above another structure of this formula, one from our own calculations in space group Pmmn."]}, "run_times": {"this_property": ["The learned potential PET-OMat, first guess at the structure, which DFT may not use (4 atoms): 8 s on 4 vCPUs (AMD EPYC).", "The learned potential PET-OMat, screening and relaxations of candidate slabs, 3 runs (at most 128 atoms): from 41 s (1 face) to 1.9 min (9 faces) on 16 vCPUs, summing to 4.0 min.", "r²SCAN+rVV10 relaxation in a fixed cell, 7 runs (cell with vacuum): from 25 s (24 atoms, 6 k-points, 7 steps) to 2.1 min (40 atoms, 16 k-points, 7 steps) on 16 vCPUs, summing to 7.1 min.", "r²SCAN+rVV10 single point, 6 runs: from 12 s (8 atoms, 540 k-points) to 2.2 min (32 atoms, 45 k-points, cell with vacuum) on 16 vCPUs, summing to 6.1 min.", "r²SCAN+rVV10 single point, 3 runs: from 11 s (4 atoms, 72 k-points) to 88 s (4 atoms, 1,080 k-points) on 4 vCPUs (Intel Xeon), summing to 2.3 min.", "r²SCAN+rVV10 single point with band energies (32 atoms, 15 k-points, bands at 14 k-points, cell with vacuum): 66 s on 16 vCPUs (Intel Xeon).", "r²SCAN+rVV10 single point with band energies, 2 runs (4 atoms, bands at 1 k-point): 7 s (5×5×5 k-mesh) and 7 s (4×4×4 k-mesh) on 4 vCPUs (Intel Xeon).", "r²SCAN+rVV10 single point, 4 runs (cell with vacuum): from 61 s (24 atoms, 9 k-points) to 4.9 min (32 atoms, 45 k-points) on 16 vCPUs, summing to 11 min.", "r²SCAN+rVV10 single point with band energies (40 atoms, 36 k-points, bands at 12 k-points, cell with vacuum): 5.4 min on 16 vCPUs (Intel Xeon).", "HSE06 single point with band energies (4 atoms, 5×5×5 k-mesh, bands at 2 k-points): 13 s on 16 vCPUs (Intel Xeon).", "HSE06 single point (24 atoms, 9 k-points, cell with vacuum): 2.5 min on 16 vCPUs (Intel Xeon).", "r²SCAN+rVV10 relaxation in a fixed cell (32 atoms, 36 k-points, cell with vacuum, 25 steps): 62 min on 16 vCPUs (Intel Xeon).", "Together these used 27 vCPU-hours.", "These runs were for 3 cuts of its faces together."]}}